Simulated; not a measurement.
{"formula": "BaPtZn2P", "space_group": "I4mm", "property": "relaxed structure and formation energy", "method": {"name": "r²SCAN", "program": "our DFT code", "known_error": "On compounds other than oxides and halides in our tests, it missed measured formation enthalpies by 0.06 eV per atom and volumes by 1.6% on average. Its competing phases and elements may have used any of our builds. Put on one zero, their energies agreed within 0.13 meV per atom in nine of ten, but about one magnetic run in fifty ended in another state."}, "notes": ["A learned potential took the relaxation's first steps, and DFT finished it. No distortion of lower symmetry was looked for, except any that an order of spins or orbitals brings, so the crystal may be unstable against one.", "The values with spin–orbit coupling rest on a further run, with no atom moved. All the others leave it out. In our tests on six compounds, our DFT code and VASP differed by 0.01 eV per atom on average in the coupling's effect on the formation energy.", "The hull is built from a list of measured and predicted phases of these elements, in the same method. Most of those were relaxed by a learned potential and then loosely by DFT, which in a few left the potential's cell as it was.", "In our tests the cohesive energies of 22 transition metals missed by 0.4 eV per atom on average, and a compound carries its elements' errors in proportion.", "The states at the Fermi level are averaged over about 0.1 eV.", "The formation energy is relative to bcc Ba, fcc Pt, hcp Zn and black P (measured enthalpies usually start from red P or else from white P, which lies higher).", "Our list of phases has no other structure of this formula, so none was compared."], "structure": {"cell": {"a": 4.332, "c": 10.855}, "sites": [["Ba", "2a", 0, 0, 0], ["Pt", "2a", 0, 0, 0.3747], ["Zn", "4b", 0, 0.5, 0.2449], ["P", "2a", 0, 0, 0.601]], "relaxed_in": "r²SCAN", "before_relaxation": {"source": "a calculated one from the Open Quantum Materials Database", "space_group": "I4mm", "cell": {"a": 4.382, "c": 10.886}, "sites": [["Ba", "2a", 0, 0, 0], ["Pt", "2a", 0, 0, 0.3746], ["Zn", "4b", 0, 0.5, 0.2446], ["P", "2a", 0, 0, 0.5979]]}}, "values": {"formation_energy_eV_per_atom": -0.741, "energy_above_hull_meV_per_atom": 100, "cohesive_energy_eV_per_atom": 3.55, "band_gap_eV": 0.0, "states_at_fermi_level_per_eV_per_atom": 0.31, "unenhanced_sommerfeld_coefficient_mJ_per_K2_per_mol_of_atoms": 0.73, "density_g_per_cm3": 8.06, "volume_Å3_per_atom": 20.37, "magnetic_order": "none", "formation_energy_with_spin_orbit_eV_per_atom": -0.73, "band_gap_with_spin_orbit_eV": 0.0, "states_at_fermi_level_with_spin_orbit_per_eV_per_atom": 0.31, "dimensions_of_bonding": 3, "is_polar": true, "nearest_neighbours_Å": {"Pt–P": 2.46, "Pt–Zn": 2.58, "Ba–P": 3.25}, "neighbours": {"Ba": "4 P at 3.25 Å [BaP₄, all to one side, with angles of 83 and 141°]", "Pt": "1 P at 2.46 Å and 4 Zn at 2.58 Å", "Zn": "2 Pt at 2.58 Å, 2 P at 2.67 Å and 4 Zn at 3.06 Å", "P": "1 Pt at 2.46 Å, 4 Zn at 2.67 Å and 4 Ba at 3.25 Å"}, "shortest_distances_of_other_pairs_Å": {"Ba–Pt": 3.35, "Ba–Zn": 3.43}, "lowest_mixture_of_other_formulas": [{"formula": "PtZn3", "space_group": "I4/mmm", "share_of_atoms": 0.457, "formation_energy_eV_per_atom": -0.441, "structure_is_from": "the Materials Project"}, {"formula": "Ba2ZnP2", "space_group": "Ibam", "share_of_atoms": 0.286, "formation_energy_eV_per_atom": -1.106, "structure_is_by_analogy": true}, {"formula": "BaPtP", "space_group": "P2_13", "share_of_atoms": 0.257, "formation_energy_eV_per_atom": -1.257, "structure_is_from": "the Materials Project"}], "energy_above_that_mixture_meV_per_atom": 100}, "notes_on_the_results": {"notes": ["Through its 4 P, Ba shares edges with 4 Ba, and corners with 4 Ba (Ba–P–Ba 141°). That count leaves out Pt and Zn.", "No lower state came from starting with parallel spins."]}, "run_times": {"relaxation_and_ground_state": ["The learned potential PET-MAD, first guess at the structure, which DFT may not use (5 atoms): 13 s on 4 vCPUs (Intel Xeon).", "Our DFT code, r²SCAN single point, 5 runs (5 atoms): from 11 s (400 k-points, light settings) to 26 s (400 k-points, spin-polarised, light settings) on 4 vCPUs (Intel Xeon), summing to 99 s.", "Our DFT code, r²SCAN relaxation, 2 runs (5 atoms): 18 s (400 k-points, 6 steps) and 23 s (864 k-points, 5 steps) on 4 vCPUs (AMD EPYC).", "Our DFT code, r²SCAN single point with band energies (5 atoms, 512 k-points, bands at 184 k-points): 46 s on 4 vCPUs (Intel Xeon).", "Our DFT code, r²SCAN single point with density of states (5 atoms, 243 k-points, 1,944-point k-mesh for the density of states): 26 s on 4 vCPUs (Intel Xeon).", "Our DFT code, r²SCAN+SOC single point with density of states (5 atoms, 243 k-points, 1,944-point k-mesh for the density of states): 20 s on 16 vCPUs (AMD EPYC).", "Together these used 20 vCPU-minutes."]}}